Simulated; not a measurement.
{"film": "amorphous In–Zn oxide (In:Zn = 5:1)", "defect": "one added H", "method": "Plane-wave PAW DFT in VASP 6.6.1, with the potentials In_d, Ga_d_GW, Zn, O and H, at 450 eV, in a periodic amorphous cell of about 72 metal atoms, made self-consistent at the one k-point (¼, ¼, ¼). Each run begins with a rough one in PBEsol, which in a charged cell gives a BRMIX warning, as it starts from neutral atoms. Every run is a single point at a structure that r²SCAN relaxed in our DFT code, in a cell that a learned potential had quenched. A defect's structure is a minimum from a search about one site. It needn't be the lowest there, nor its charge the stable one. The cell has one defect for about 100 O, and a uniform background cancels any charge. Its O are matched to the perfect film's by the least movement, which also names any vacant site, and a distance from the defect is from the nearest of that site and its H. r²SCAN and LAK are meta-GGAs, and HSE06 is a screened hybrid. A shift is a core electron's binding energy, as XPS sees it, less its element's mean in the perfect cell. An initial-state shift has no hole, and is that of the depth of r²SCAN's 1s level, for the metals too. A shift with the hole comes from the cost in total energy of taking an electron from one atom's O 1s, In 3d, Ga 2p or Zn 2p shell and out of the cell, while the valence electrons relax, without spin, and the atoms and the other core electrons are held. That cost less the 1s level's depth is set against its mean over eight O, or two atoms of that metal, drawn at random from the perfect cell, and the difference is added to the initial-state shift. A defect's cell is aligned with the perfect one on the levels of the half of the atoms that lie furthest from the defect. The atoms described are any hydroxyl's O, the nearest metal to any H on metal and, where electrons are trapped, the nearby metal or pair of metals whose spheres gain most s electrons in r²SCAN. Beside an H, those must also match the metals that hold the electrons in our DFT code. If that leaves no O or no metal, the most changed one is added, which is that within 4 Å whose 1s level the defect moves most, up or down. In, Ga and Zn count as bonded to O within 2.65, 2.35 and 2.5 Å, and to H within 2.45, 2.2 and 2.25, and H to O within 1.3.", "film's_making": "The film is modelled by 7 cubic, periodic and stoichiometric cells of 174 atoms, with no surface and no hydrogen of their own. A learned potential cooled each from a melt, at 30 K/ps from 1,900 to 700 K, at no pressure. Most compositions were cooled more slowly, but those like this one then tend to crystallise. 1 more of this film's cells was dropped for beginning to crystallise. r²SCAN relaxed the cells to zero pressure, though a cube keeps a shear stress of about 1 GPa, and aged them: it put a vacancy (neutral, and +2) or a proton at each O, or a hydride beside each metal atom, relaxed, undid that and relaxed again, and kept any form that was over 0.04 eV lower with no O–O or metal–metal bond. A wider search can still find lower ones. A sputtered or ALD film isn't made so, and its structure may differ.", "known_errors": "An initial-state shift can have the wrong sign beside a defect: in our first 450 or so defects, r²SCAN's hole added 0.4 to 1.0 eV at a hydroxyl, and took 0.3 to 1.0 eV from a metal with trapped electrons, 0.2 ± 0.1 from a hydride's metal and 0.1 ± 0.2 from an O beside a vacancy. Beside a charged defect that was alone, with no free carriers, the shifts would be roughly 0.2 eV higher for each positive charge and lower for each negative one, which can be 100% of them, and that isn't added. The few drawn atoms leave the zero of the shifts with a hole unsure by about 0.04 eV, or 8% of a shift of 0.5 eV. In five defects' cells, a cutoff of 600 eV or four k-points moved r²SCAN's shifts by at most 0.01 eV, or 2% of their mean size. Between gases, such shifts were within about 5% of those of PySCF with all electrons, though each metal had only two or three gases. No larger cell was tried, and no second code has repeated a film.", "lab_check": "Against hydroxyls' measured O 1s shifts in eight crystalline hydroxides and oxyhydroxides, r²SCAN's were 14% (0.16 eV) off on average, mostly too small, which passes our bar of 25%. LAK's and HSE06's were 12% off. In amorphous InGaZnO₄, ZnGa₂O₄ and ZnAl₂O₄, seven separations of O 1s from a metal's line, less the same in that metal's own oxide, were 92% (0.23 eV) off in r²SCAN, which misses that bar, though the sources themselves scatter by 0.1 to 0.3 eV. The shifts of metal–metal bonds in GaSe and InSe had the right sign and were 33% too small, but are too few for a test. No shift at a vacancy or a hydride was checked.", "series": "XPS shifts: added H atoms in amorphous In–Zn oxide (In:Zn = 5:1)", "cell": {"name": "cell 6, site 101", "atoms_with_no_defect": "In60 Zn12 O102", "side_Å": 13.24, "film's_density_g/cm³": 6.63}, "charge": "−1", "hydrogen_is": "a hydroxyl", "atoms_within_4_Å_of_the_defect_or_described_below,_by_their_numbers_in_this_cell,_xyz_in_Å": "H 174: 0.00 0.00 0.00; O 106: -0.37 -0.01 -0.91; O 120: 0.86 0.74 1.43; In 9: -2.34 0.80 -0.41; O 147: -2.02 -0.22 1.51; In 48: 0.36 1.95 -1.63; In 19: 2.54 -0.15 0.59; O 101: 2.13 0.52 -1.50; O 99: 1.73 -2.04 -0.04; In 17: 1.28 -1.44 -1.99; In 41: -0.40 -0.30 2.86; O 138: -1.46 2.70 -0.31; O 77: -2.03 1.11 -2.69; O 105: 0.80 -2.00 3.05; In 36: 1.08 2.47 2.60; O 137: 1.22 3.62 -0.81; O 97: -1.01 2.45 2.88; In 7: -2.69 -2.66 -1.36; Zn 60: -2.54 -0.72 -3.16", "about_this_form": ["In r²SCAN this form's highest filled level lies over the conduction edge or within 0.3 eV of it, so in a larger cell the band may take its electrons.", "Its H is bonded as at charge +1, and metals nearby trap the two further electrons. Except in Ga-rich films with no In, such forms nearly always lie over their site's form at +1 in HSE06, even with the Fermi level at the conduction edge."], "atoms": [{"line": "O 1s of atom 106", "is": "a hydroxyl's O", "neighbours_(and_how_many_O_each_metal_has)": "In at 2.19 Å (5 O), In at 2.22 Å (6 O), In at 2.44 Å (6 O); H at 0.984 Å", "from_the_defect_Å": 0.98, "in_the_perfect_film": "Zn at 2.05 Å (4 O), In at 2.07 Å (5 O), In at 2.23 Å (5 O), In at 2.28 Å (5 O)", "moved_from_there_Å": 1.77, "initial-state_shift_in_r²SCAN_eV": 0.57, "of_which_the_change_from_the_perfect_film_eV": -0.03, "shift_with_the_hole_eV": {"r²SCAN": 1.13, "LAK": 1.23, "HSE06": 1.13}}, {"line": "In 3d of atom 7", "is": "a metal with a share of the trapped electrons", "neighbours": "O at 2.13, 2.14 and 2.15 Å; nearest metal Zn at 2.65 Å", "from_the_defect_Å": 4.02, "in_the_perfect_film": "O at 2.07, 2.07, 2.12, 2.13 and 2.28 Å; nearest metal In at 3.08 Å", "moved_from_there_Å": 0.45, "s_electrons_gained_in_r²SCAN": 0.18, "initial-state_shift_in_r²SCAN_eV": -0.01, "of_which_the_change_from_the_perfect_film_eV": -0.02, "shift_with_the_hole_eV": {"r²SCAN": -0.72, "LAK": -0.74, "HSE06": -0.77}}, {"line": "Zn 2p of atom 60", "is": "a metal with a share of the trapped electrons", "neighbours": "O at 1.94, 1.96 and 2.06 Å; nearest metal In at 2.65 Å", "from_the_defect_Å": 4.12, "in_the_perfect_film": "O at 1.91, 1.97, 2.02 and 2.05 Å; nearest metal Zn at 3.12 Å", "moved_from_there_Å": 0.28, "s_electrons_gained_in_r²SCAN": 0.04, "initial-state_shift_in_r²SCAN_eV": 0.53, "of_which_the_change_from_the_perfect_film_eV": 0.33, "shift_with_the_hole_eV": {"r²SCAN": -0.14, "LAK": -0.21, "HSE06": -0.21}}], "other_atoms_within_4_Å": {"columns": "the atom (and its neighbours), its distance from the defect in Å, its initial-state shift in r²SCAN, and the change in that from the perfect film, in eV", "rows": ["O 120 (In3) 1.82 -0.24 0.38", "In 9 (5 O) 2.51 0.18 -0.18", "O 147 (In3) 2.53 -0.59 -0.10", "In 48 (6 O) 2.57 0.07 0.43", "In 19 (6 O) 2.61 -0.49 0.15", "O 101 (In4, was In3) 2.66 -0.40 -0.02", "O 99 (In3) 2.68 -0.42 0.09", "In 17 (6 O, was 5 O) 2.77 0.06 0.08", "In 41 (5 O) 2.91 -0.19 0.25", "O 138 (In4) 3.09 -0.03 -0.06", "O 77 (In2Zn2, was In3Zn) 3.54 -0.29 -0.11", "O 105 (In3) 3.73 -0.31 0.13", "In 36 (5 O) 3.75 0.14 0.12", "O 137 (In3) 3.91 -0.18 0.05", "O 97 (In3) 3.91 -0.24 0.07"]}, "initial-state_shifts_in_r²SCAN_of_the_cell's_101_O_other_than_a_hydroxyl's": {"mean_change_from_the_perfect_film_of_the_9_within_4_Å_eV": 0.05, "greatest_eV": {"here": 0.62, "at_the_same_sites_in_the_perfect_film": 0.65}, "number_over_+0.8_eV": {"here": 0, "at_the_same_sites_in_the_perfect_film": 0}}, "rough_addition_to_the_shifts_beside_the_defect_if_it_were_alone,_with_no_background_or_free_carriers,_as_a_point_charge_in_the_film's_calculated_static_permittivity_eV": -0.17, "mean_seconds_for_one_hole_on_16_vCPUs,_with_the_last_two_starting_from_r²SCAN's_orbitals": {"the start in PBEsol": 252, "r²SCAN": 368, "LAK": 545, "HSE06": 2574}, "run_times": ["r²SCAN ground state, with core levels and field gradients, in VASP, 2 runs (174 to 175 atoms): 659 to 717 s each on 16 vCPUs (AMD EPYC, Intel Xeon).", "single points with a core hole in r²SCAN, then LAK, then HSE06, in VASP, 3 runs (175 atoms): 3,117 to 4,595 s each on 16 vCPUs (AMD EPYC, Intel Xeon).", "LAK ground state, with core levels and field gradients, in VASP (175 atoms): 704 s on 16 vCPUs (Intel Xeon).", "HSE06 ground state, with core levels and field gradients, in VASP (175 atoms): 3,429 s on 16 vCPUs (Intel Xeon)."]}